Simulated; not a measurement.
{"formula": "HgBr2·H2O", "space_group": "Cmc2_1", "property": "refractive index and optical absorption", "method": {"name": "r²SCAN+rVV10 by independent particles, moved to HSE06's gap, without excitons, local fields, phonons or spin–orbit coupling", "program": "dft", "known_error": "In our tests on 54 crystals with direct gaps over 1.2 eV, it missed the refractive index measured below the gap by 3% on average, while Abbe numbers were about a quarter too high, and absorption near the edge was often only half the measured."}, "notes": ["Local fields would lower the index and the absorption most for light polarised perpendicular to its chains. If p, d or f levels of Hg form a band edge, spin–orbit coupling mixes them, which can brighten a weak or forbidden transition, though not one that parity forbids, and can shrink the spread between polarisations.", "The onsets share the error of HSE06's gap. In our tests on 150 semiconductors to which it gave 1 to 4 eV, HSE06 missed the measured gap by 0.3 eV on average, and was up to about 1 eV too narrow in ionic ones.", "The remaining notes are on the crystal's structure and ground state.", "The gap in r²SCAN+rVV10 is typically 20 to 30% too narrow, by our tests."], "caution": "The crystal's structure or ground state is in some doubt; see the notes after the results.", "values": {"refractive_index_at_long_wavelengths": 1.8, "electronic_permittivity": 3.24, "refractive_index_at_589_nm": 1.85, "refractive_index_at_589_nm_by_polarisation": {"along a": 2.17, "along b": 1.66, "along c": 1.67}, "birefringence_at_long_wavelengths": 0.447, "birefringence_at_589_nm": 0.508, "abbe_number": 23, "onset_of_direct_absorption_at_1_per_μm_eV": 3.94, "onset_above_band_gap_eV": 0.67, "onset_of_direct_absorption_at_10_per_μm_eV": 4.91, "direct_absorption_at_589_nm_per_μm": 0, "efficiency_of_an_ideal_solar_cell_0.5_μm_thick_by_direct_absorption_percent": 0.1}, "structure": {"cell": {"a": 8.363, "b": 8.306, "c": 7.951}, "sites": [["Hg", "4a", 0, 0.2144, 0], ["O", "4a", 0, 0.0256, 0.2836], ["H", "8b", 0.0914, 0.0817, 0.332], ["Br", "8b", 0.2087, 0.2815, 0.5189]], "relaxed_in": "r²SCAN+rVV10", "starting_structure": "a calculated one from the Alexandria database"}, "ground_state": {"method": "r²SCAN+rVV10", "program": "dft", "energy_above_hull_meV_per_atom": 81, "magnetic_order": "none"}, "notes_on_the_results": {"notes": ["Every transition is moved up by 0.85 eV, which makes the least direct gap 3.29 eV, as in HSE06. The band gap in HSE06 is 3.27 eV, and without phonons nothing is absorbed between the two.", "The transition across r²SCAN+rVV10's least direct gap, at Γ, is forbidden or nearly so: its Kane energy 2|p|²/m is under 0.01 eV. The first transition at that point whose mean Kane energy is 1 eV or more lies 1.57 eV higher.", "Direct absorption that is under 1 per μm, but can still matter in a thick piece, begins at the least direct gap of 3.29 eV.", "Some polarisation reaches 1 per μm at 3.81 eV, and at 4.13 eV all of them do, a spread of 0.32 eV. By axis, it is first reached at 4.13 eV along a, 3.87 eV along b and 3.81 eV along c.", "Up to 10 eV, the mean ε₂, smoothed by 0.1 eV, has peaks of 5.9 at 5.8 eV, 4.9 at 7.6 eV and 3.1 at 8.4 eV.", "Spin–orbit coupling, which is left out, narrows the band gap by 0.08 eV, but hardly changes the least direct one.", "The remaining notes are on the crystal's structure and ground state.", "The crystal's relaxation moved far from the starting structure."]}, "run_times": {"this_property": ["HSE06 single point (12 atoms, 32 k-points): 14 s on 16 vCPUs (Intel Xeon).", "r²SCAN+rVV10 single point with independent-particle optics (12 atoms, 72 k-points, 36-point k-mesh for the optics, 94 bands, k·p interpolation between the k-points): 98 s on 4 vCPUs (Intel Xeon).", "r²SCAN+rVV10 single point with independent-particle optics (12 atoms, 72 k-points, 1 k-point for the optics, 21 empty bands): 43 s on 4 vCPUs (Intel Xeon).", "Together these used 13 vCPU-minutes."]}}